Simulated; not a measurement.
{"formula": "YbP", "space_group": "Fm-3m", "property": "relaxed structure and ground state", "method": {"name": "AM05", "program": "VASP 6.6.1", "in_general": "The crystal is relaxed with density functional theory in VASP, a plane-wave PAW code, using AM05, a GGA functional, with spin. DFT starts from a learned potential's guess (PET-MAD or PET-OMat) where that lies near the starting structure, and from the starting structure too where the guess goes far. A few collinear magnetic orders are tried wherever a moment survives, and the relaxation keeps the starting symmetry unless such an order lowers it. All this is at 0 K, for perfectly ordered crystals, without zero-point energy, spin–orbit coupling, a Hubbard U or long-range dispersion forces. VASP gives the energies, forces and stresses, and our own optimiser moves the atoms and the cell, with the stress corrected for the finite cutoff."}, "notes": ["Yb's 4f electrons are in the valence. Functionals often place such levels poorly, and we haven't tested AM05 on them.", "This is the lowest state found from two collinear starts."], "values": {"volume_Å3_per_atom": 21.0, "density_g_per_cm3": 8.07, "formation_energy_eV_per_atom": -1.208, "band_gap_eV": 0.0, "magnetic_order": "none"}, "structure": {"cell": {"a": 5.518}, "sites": [["Yb", "4a", 0, 0, 0], ["P", "4b", 0.5, 0.5, 0.5]], "relaxed_in": "AM05", "starting_structure": "a calculated one from the Materials Project", "before_relaxation": {"space_group": "Fm-3m", "cell": {"a": 5.8}, "sites": [["Yb", "4a", 0, 0, 0], ["P", "4b", 0.5, 0.5, 0.5]]}}, "notes_on_the_results": {"notes": ["Relaxed YbP: space group Fm-3m, 2 atoms in the primitive cell, 21.00 Å³ per atom, 8.07 g/cm³", "Neighbours: Yb has 6 P at 2.76 Å [YbP₆ octahedron]. P has 6 Yb at 2.76 Å. The shortest Yb–Yb distance is 3.90 Å.", "Formation energy: −1.208 eV per atom, from fcc Yb (space group Fm-3m) and black P (space group Cmce; measured enthalpies usually start from red P or else from white P, which lies higher).", "Magnetism: no moments.", "Band gap (AM05): none, so it is a metal. The density of states at the Fermi level, averaged over about 0.1 eV, is 1.52 per eV per atom."]}, "run_times": {"this_calculation": ["VASP, AM05 single point, 3 runs (2 atoms, light settings): from 13 s (1,024 k-points) to 30 s (1,024 k-points, spin-polarised) on 16 vCPUs, summing to 58 s.", "The learned potential PET-OMat, finite-difference Hessian to precondition DFT's relaxation, 4 runs (2 atoms): 9 to 10 s each on 4 vCPUs (AMD EPYC), summing to 37 s.", "VASP, AM05 relaxation, 4 runs (2 atoms): from 59 s (1,024 k-points, 5 steps) to 80 s (14×14×14 k-mesh, spin-polarised, 3 steps) on 16 vCPUs, summing to 4.4 min.", "VASP, AM05 single point with band energies (2 atoms, 1,024 k-points, bands at 108 k-points): 21 s on 16 vCPUs (AMD EPYC).", "Together these used 94 vCPU-minutes."]}}